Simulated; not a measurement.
{"formula": "ScI4", "space_group": "P-1", "property": "relaxed structure and formation energy", "method": {"name": "r²SCAN+rVV10", "program": "our DFT code", "known_error": "On layered crystals in our tests, it missed measured formation enthalpies by 0.08 eV per atom and volumes by 1.9% on average. Its competing phases and elements may have used any of our builds. Put on one zero, their energies agreed within 0.13 meV per atom in nine of ten, but about one magnetic run in fifty ended in another state."}, "notes": ["A learned potential took the relaxation's first steps, and DFT finished it. No distortion of lower symmetry was looked for, except any that an order of spins or orbitals brings, so the crystal may be unstable against one.", "The values with spin–orbit coupling rest on a further run, with no atom moved. All the others leave it out. In our tests on six compounds, our DFT code and VASP differed by 0.01 eV per atom on average in the coupling's effect on the formation energy.", "The hull is built from a list of measured and predicted phases of these elements, in the same method. Most of those were relaxed by a learned potential and then loosely by DFT, which in a few left the potential's cell as it was.", "In our tests the cohesive energies of 22 transition metals missed by 0.4 eV per atom on average, and a compound carries its elements' errors in proportion.", "A label such as I1 counts that element's sites, in the structure's order.", "The formation energy is relative to hcp Sc (ferromagnetic in r²SCAN+rVV10, unlike the real metal; the moments lower that metal by about 40 meV per Sc atom) and solid I₂.", "The gap of a halide in r²SCAN+rVV10 is typically 25 to 35% too narrow, by our tests."], "caution": "Some of these results are doubtful; see the notes after them.", "structure": {"cell": {"a": 7.341, "b": 8.028, "c": 7.576, "alpha": 73.85, "beta": 90.61, "gamma": 84.92}, "sites": [["Sc", "2i", 0.2581, 0.3932, 0.0994], ["I", "2i", 0.0471, 0.7074, 0.0885], ["I", "2i", 0.1742, 0.1933, 0.4454], ["I", "2i", 0.4175, 0.031, 0.1599], ["I", "2i", 0.4207, 0.5043, 0.7487]], "relaxed_in": "r²SCAN+rVV10", "before_relaxation": {"source": "a calculated one from the Alexandria database", "space_group": "P-1", "cell": {"a": 7.48, "b": 8.379, "c": 8.443, "alpha": 87.88, "beta": 83.46, "gamma": 84.4}, "sites": [["Sc", "2i", 0.2466, 0.4149, 0.0844], ["I", "2i", 0.0279, 0.7129, 0.085], ["I", "2i", 0.1218, 0.2957, 0.3869], ["I", "2i", 0.3927, 0.0742, 0.137], ["I", "2i", 0.4683, 0.4392, 0.7824]]}}, "values": {"formation_energy_eV_per_atom": -1.093, "energy_above_hull_meV_per_atom": 57, "cohesive_energy_eV_per_atom": 3.1, "band_gap_eV": 1.7, "gap_is_direct": false, "least_direct_gap_eV": 1.71, "density_g_per_cm3": 4.3, "volume_Å3_per_atom": 42.69, "magnetic_order": "none", "formation_energy_with_spin_orbit_eV_per_atom": -1.079, "band_gap_with_spin_orbit_eV": 1.61, "least_direct_gap_with_spin_orbit_eV": 1.63, "dimensions_of_bonding": 2, "is_polar": false, "nearest_neighbours_Å": {"Sc–I": 2.77, "I–I": 2.87}, "neighbours": {"Sc": "6 I at 2.77 to 2.95 Å [ScI₆ octahedron, angles 70 to 100°]", "I1": "2 Sc at 2.82 and 2.93 Å (91° apart)", "I2": "1 Sc at 2.77 Å and 1 I at 3.29 Å (Sc–I–I 57°)", "I3": "2 I at 2.87 and 3.29 Å and 1 Sc at 2.95 Å", "I4": "2 Sc at 2.87 and 2.89 Å (93° apart)"}, "lowest_mixture_of_other_formulas": [{"formula": "ScI3", "space_group": "R-3", "share_of_atoms": 0.8, "formation_energy_eV_per_atom": -1.437, "structure_is_by_analogy": true}, {"formula": "I2", "share_of_atoms": 0.2}], "energy_above_that_mixture_meV_per_atom": 57}, "notes_on_the_results": {"notes": ["The crystal's relaxation moved far from the starting structure.", "Through its 6 I, Sc shares edges with 2 Sc.", "The strongest bonds, judged by their lengths, form layers, and the shortest contact between those is I–I at 3.97 Å.", "No moments survive from a start with parallel spins.", "The band gap is indirect, from the zone-boundary point k = (0.5, 0, 0) to a point near k = (−0.22, 0.07, 0.2). At their nearest, the two edges' k-points lie 0.29 Å⁻¹ apart. The least direct gap lies at the zone-boundary point k = (0.5, 0, 0). Here k is in the reciprocal axes of the conventional cell."]}, "run_times": {"relaxation_and_ground_state": ["The learned potential PET-MAD, first guess at the structure, which DFT may not use (10 atoms): 13 s on 4 vCPUs (AMD EPYC).", "Our DFT code, r²SCAN+rVV10 single point (10 atoms, 3×3×3 k-mesh, spin-polarised): 12 s on 16 vCPUs (Intel Xeon).", "Our DFT code, r²SCAN+rVV10 single point (10 atoms, 3×3×3 k-mesh): 15 s on 4 vCPUs (Intel Xeon).", "Our DFT code, r²SCAN+rVV10 relaxation, 3 runs (10 atoms): from 7 s (3×3×3 k-mesh, 2 steps) to 29 s (96 k-points, 2 steps) on 16 vCPUs (Intel Xeon), summing to 64 s.", "Our DFT code, r²SCAN+rVV10 single point with band energies, 2 runs (10 atoms, 3×3×3 k-mesh): 15 s (bands at 61 k-points) and 28 s (bands at 105 k-points) on 16 vCPUs (Intel Xeon).", "Our DFT code, r²SCAN+rVV10 single point with band energies (10 atoms, 3×3×3 k-mesh, bands at 15 k-points): 23 s on 4 vCPUs (Intel Xeon).", "Our DFT code, r²SCAN+rVV10+SOC single point with band energies (10 atoms, 3×3×3 k-mesh, bands at 13 k-points): 20 s on 16 vCPUs (Intel Xeon).", "Together these used 40 vCPU-minutes."]}}